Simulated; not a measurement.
{"fragment": "SiH4", "formula": "SiH4", "face": "Mo₃Si(110)", "about": "Part of a network of reactions for the thermal atomic layer deposition of Mo3Si on itself. The slab was cut from the crystal at rev-vdW-DF2's lattice (a = 4.891 Å), and is 6.7 Å thick, with its lowest 44% of atoms held and Si outermost. In rev-vdW-DF2 it had the lowest surface energy of 15 endings of 5 low-index faces that aren't polar, each in its smallest cell, at chemical potentials midway between those of the film's equilibria with its two neighbouring solids. In rev-vdW-DF2's tests of this slab with Cl, CO and an adatom, a finer k-mesh than the energies' moved an energy of adsorption by up to 0.008 eV (0.5%), a wider cell (where the site was the same) by 0.005 eV (0.3%), and more held layers by 0.05 eV (3.1%), where the percentages are of those energies' mean size.", "method": "Plane-wave PAW DFT. rev-vdW-DF2 made the structures and vibrations, from starts that learned potentials proposed, and r²SCAN+rVV10, optB88-vdW and RPBE are single points on those structures. optB88-vdW is close kin to rev-vdW-DF2, so their agreement shows little, and RPBE has no dispersion, so it binds large fragments too weakly. A star marks what is adsorbed. Each fragment is alone in its cell on a clean face, where a film that grows is crowded and rough. Energies are electronic, with no zero-point energy unless they say so. The slab is Mo48Si24, with its lowest 32 atoms held, in a cell of 1.35 nm² by 22.5 Å, with a dipole correction. Its k-mesh is 2×2 shifted for structures and 3×3 shifted for energies, which are extrapolated from a Gaussian smearing of 0.2 eV. Each energy had a search for lower electronic states. rev-vdW-DF2's also tested for a magnet, and the other methods have spin only where it found one. Free molecules and solids were relaxed in rev-vdW-DF2 too, in cells and meshes of their own, and each method has one cutoff for them and the slab. Atoms count as bonded within 1.22 times the sum of their covalent radii plus 0.1 Å, and hollows of different stacking aren't told apart. Wavenumbers are with the slab held still, so by the reduced mass the stretch of a bond to one of its atoms is too low, by up to about half where that atom is much the lighter.", "search": "The learned potential PET-MAD relaxed 32 starts, which were made by bringing the free molecule down onto the face, and as that could put its centre on the slab, 24 more that were docked. It then tried 16 changes to the lowest. Another learned potential relaxed 96 more starts. DFT relaxed 2 of the proposed structures.", "known_errors": ["Against 9 binding energies of H, O and small molecules on Ru, Rh and Ir, derived from measurements, the mean absolute error was 0.33 eV (29% of the mean size) in rev-vdW-DF2, 0.49 (43%) in r²SCAN+rVV10, 0.33 (29%) in optB88-vdW and 0.29 (25%) in RPBE. In rev-vdW-DF2, all of them were too strong. RPBE's error is mostly that of NH₃ and two alkanes, which it binds too weakly or not at all. In rev-vdW-DF2, 7 differences between them of over 0.2 eV (0.61 on average) were 25% off, and 100% had the right sign. So rev-vdW-DF2 missed our pass mark (0.2 eV and 25%, with differences under 50% off and 85% right in sign). Trends between faces are barely tested. No measured case had a halogen, a precursor or a large ligand, or was on Mo or a compound.", "A random 75 early fragments were searched again, about three times as hard and from another seed. In rev-vdW-DF2 that found a state over 0.1 eV lower (3% of a mean formation energy) in 6 of them, by at most 0.8 eV. The larger ones among them had had about 50 to 65 starts on PET-MAD, where later ones have 112."], "adsorption_energy_eV": {"reaction": "SiH4(g) → SiH4*", "rev-vdW-DF2": -1.39, "r²SCAN+rVV10": -1.52, "optB88-vdW": -1.25, "RPBE": -0.84, "range": "0.68 eV, 54% of their mean size (0.27 eV without RPBE)", "signs": "agree"}, "desorption": {"about": "Whole, by detailed balance with an ideal gas, assuming that every collision sticks with no barrier, on 15 sites a nm². It may react sooner. The adsorbate's atoms vibrate harmonically on a rigid slab, with imaginary modes and those under 50 cm⁻¹ raised to that, which understates the entropy of what is loosely bound.", "°C": [200, 300, 400], "rev-vdW-DF2_zero_point_change_on_adsorbing_eV": 0.05, "free_energy_of_adsorption_at_10_Pa_eV": {"rev-vdW-DF2": [-0.2, 0.05, 0.29], "r²SCAN+rVV10": [-0.33, -0.08, 0.16], "optB88-vdW": [-0.06, 0.19, 0.43], "RPBE": [0.36, 0.6, 0.85]}, "log10_rate_constant_per_s": {"rev-vdW-DF2": [2.0, 4.5, 6.2], "r²SCAN+rVV10": [0.7, 3.4, 5.3], "optB88-vdW": [3.5, 5.7, 7.3], "RPBE": [8.0, 9.4, 10.4], "range": [7.3, 6.0, 5.1], "range_without_RPBE": [2.8, 2.3, 2.0]}}, "in_rev-vdW-DF2": {"bonded": "Si to 2 Mo and 2 Si; H to 1 Mo (×2)", "bonds_to_the_slab_Å": {"Si1–Mo(s)": [2.65, 2.65], "Si1–Si(s)": [2.76, 2.76], "H3–Mo(s)": [1.83], "H4–Mo(s)": [1.83]}, "own_bonds_Å": {"Si1–H2": 1.5, "Si1–H3": 1.7, "Si1–H4": 1.7, "Si1–H5": 1.5}, "bader_charge_e": -0.34, "bader_charges_e": {"Si1": 1.98, "H2": -0.64, "H3": -0.52, "H4": -0.52, "H5": -0.64}, "work_function_eV": {"clean": 4.7, "with_it": 4.69}, "d_band_centre_of_the_bonded_atoms_when_clean_eV": -0.28, "largest_move_of_a_slab_atom_Å": 0.16, "wavenumbers_cm-1": "149 171 280 494 497 621 703 719 917 1113 1171 1489 1523 2070 2085", "poses_and_their_eV_above_it_on_the_structures_mesh": [["Si to 2 Mo and 2 Si; H to 1 Mo (×2)", 0.0], ["Si to 1 Mo; H to 1 Mo", 0.77]], "structure_Å": "Si1 0.00 0.00 1.72; H2 1.16 0.29 2.62; H3 -0.51 1.59 1.38; H4 0.51 -1.59 1.39; H5 -1.16 -0.29 2.62; Mo(s) 0.40 -1.49 -0.44; Mo(s) -0.40 1.49 -0.44; Si(s) -2.03 -0.65 -0.05; Si(s) 2.03 0.65 -0.05"}, "run_times": ["a search for a fragment's poses with the learned potential PET-MAD (77 atoms): 244 s on 16 vCPUs (AMD EPYC).", "relaxations with a learned potential, and not DFT (77 atoms): 19 s on one shared H100.", "rev-vdW-DF2 relaxation of a slab, 3 runs (72 to 77 atoms): 31 to 134 s each on 16 vCPUs (AMD EPYC).", "rev-vdW-DF2 single point on a slab, with a search for lower electronic states, 3 runs (72 to 77 atoms): 19 to 380 s each on 16 vCPUs (AMD EPYC).", "r²SCAN+rVV10 single point on a slab, with a search for lower electronic states, 2 runs (72 to 77 atoms): 95 to 166 s each on 16 vCPUs (AMD EPYC).", "optB88-vdW single point on a slab, with a search for lower electronic states, 2 runs (72 to 77 atoms): 30 to 76 s each on 16 vCPUs (AMD EPYC).", "RPBE single point on a slab, with a search for lower electronic states, 2 runs (72 to 77 atoms): 39 to 48 s each on 16 vCPUs (AMD EPYC).", "rev-vdW-DF2 force constants of an adsorbate by finite differences in the DFT code (77 atoms): 434 s on 16 vCPUs (AMD EPYC)."]}